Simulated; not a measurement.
{"subject": "A step of wet etching: the Ge–Ge bond of Ge(GeH₃)(OH)₂–GeH₃, attacked in water by water, with 3 further water molecules", "context": "The cluster is a free molecule that stands for one site of germanium, with no lattice to hold it. The etchant is met in rinses and every aqueous bath. Clusters and etchants are crossed systematically, so this needn't be a workable etch, and one step's rate isn't a film's etch rate.", "cluster_smiles": "[OH][Ge:1]([OH])([GeH3])[GeH3:2]", "etchant_smiles": "[OH2:3]", "numbered_atoms": "1 is the centre, 2 leaves it, and 3 or an atom like it attacks. Protons on N, O, S and halogens are free to move, so the names are of the starting forms.", "total_charge": 0, "method": {"search": "A learned potential (OrbMol-v2), with a correction for the solvent that we fitted to DFT, searched at random for the complexes, intermediates and saddles, with protons passing directly or by way of the other molecules. It kept only paths on which the named etchant breaks the named bond, though a water may bind the centre too, and which leave the cluster's other bonds whole. So an attack by another of the molecules, on another bond or on a capping group may be faster. Most of that search ran on a quicker network that we taught to copy the potential, which then refined the lowest. All structures are closed shells, so no path by way of radicals, or of the solid's own electrons and holes, was searched.", "structures_and_vibrations": "B3LYP-D4 in PySCF, in a C-PCM continuum of water with SMD's radii (but at least 2 Å for metals), then converged the lowest candidates, followed each saddle downhill to both its ends by relaxations in short steps, and gave the vibrations, by differences of its forces. Its basis is def2-SVP on H to F, and def2-TZVP on heavier atoms without the main groups' f functions, with diffuse functions on N, chalcogens and halogens. Every structure, vibration and energy here is from DFT or beyond. ", "energies": "Final energies are single points by PySCF, in the def2-TZVPD basis with density fitting, in SMD's continuum of water at 25 °C, with SMD18's radii for Br and I and at least 2 Å for each metal. Elements past Kr have def2's scalar-relativistic core potentials, and there is no other relativity, no spin–orbit coupling and no counterpoise correction. The second continuum is C-PCM, with 1.2 times the van der Waals radii (1.32 Å for H, and at least 2.4 Å for metals) and no surface tensions. The values in a vacuum are on the same structures. There most ions with two or more negative charges don't bind their last electrons, which only the basis holds in. CCSD(T) is a composite estimate of its basis limit in a vacuum, with ωB97M-V's solvation energy added: Hartree–Fock in quadruple zeta, MP2's correlation extrapolated from triple and quadruple zeta (both by PySCF), and Psi4's DLPNO-CCSD(T) less its local MP2 in triple zeta, with its normal cut-offs, but for a tight one on pairs and looser ones on triples. The bases are jun-cc-pV(n+d)Z for H, B to F and Al to Cl, cc-pwCVnZ for the d block, and aug-cc-pwCVnZ less its highest diffuse shell for the heavier p block, with core potentials from Cu on. The d block's outer cores and the heavier p block's d shells are correlated, and other cores are frozen. On 14 small reactions of ours, the local approximation was 0.014 eV (0.6% of their mean size) from canonical CCSD(T) on average, and at most 0.04 eV (3%), and bound every complex a little too weakly.", "charges_and_bond_orders": "Charges, Wiberg's bond orders (both in intrinsic atomic orbitals) and frontier levels are ωB97M-V's in SMD. Atoms are numbered by their lines in that point's own structure, and angles are in degrees.", "free_energies": "A free energy adds to each method's energy the zero-point and thermal terms of a rigid rotor and harmonic oscillator, with Grimme's free-rotor entropy for soft modes, at 1 mol/L. Each state is the lowest arrangement that was found for it, with no symmetry number or entropy of conformers, so values are for one bond. Changes of conformer and of hydrogen bonds, the moves of protons away from an intermediate's centre or within the reactants' and products' complexes, and a metal's uptake of water are all taken to be fast.", "barriers_and_rates": "The barrier is the largest rise in free energy along the path, from the separate reactants, their complex, or any intermediate that is reached before that rise's top. B3LYP-D4, with estimated thermal terms, judges which minima off the path are so reached. But where such a minimum seemed deep enough to raise the barrier, and its way in lay within about 30 kJ/mol of that top, ωB97M-V at 25 °C settles it for all methods. Every method's barrier is along the path that is lowest by ωB97M-V, which needn't be its own lowest. Rates are Eyring's, with no tunnelling or recrossing. The continuum is that of pure water at 25 °C at every temperature, which is a rough stand-in for a hot or concentrated bath, and its own entropy is counted in the energy. Bringing molecules together costs a gas's entropy here, so a barrier from the separate reactants probably grows too fast with temperature, by roughly 15 kJ/mol in 100 K, and these rates give no reliable activation energy."}, "known_errors": "These calculations missed their check against measurements, in every method. On 31 measured rates of molecules in water, ωB97M-V's barriers are 13 kJ/mol (17%) off on average, which is over a hundredfold in rate. It orders 49 of 53 clearly different pairs of molecules' rates rightly, but its differences are about as far off as the measured ones are large. Against 19 etch rates of Si, Ge and their compounds, each taken as one site's barrier, it's 27 kJ/mol (30%) off, and orders only 16 of 21 clear pairs rightly, so it doesn't predict selectivities. Its 22 activation energies are 30 kJ/mol (51%) too low on average. No molecule tested an oxidation, fluoride's attack on Si, or any bond of Si or Ge but Si–O, and nothing tested HfO₂, ZrO₂, a low-k film or any III–V compound but AlN. For bonds of Ge, ωB97M-V rightly makes SiGe slower than Si in TMAH, but with a barrier 40 kJ/mol (46%) too high. That of Ge in H₂O₂ is 57 (83%) too high, which wrongly makes it slower than Si there, though it really etches far faster. In our own tests, three new searches in place of the one, with an earlier and less thorough way of following them up, moved 102 barriers by 4 kJ/mol (6%) on average, 13 of them by over 10, and by at most 26. Converging and vibrating the structures again in a triple-zeta basis on every atom moved 21 smaller cases' barriers by 1.2 kJ/mol (1.4%) on average, and by at most 4. The forces leave out the grid's response. Adding it, on a finer grid, moved 34 structures' free energies by 0.3 kJ/mol on average (0.4% of a typical barrier), and by at most 3.", "separate_reactants": {"about": "The zero of every level is the cluster alone at 1 mol/L, and the etchant together with its waters at 13.8 mol/L, which is pure water's 55.3 shared among such clusters, each in the continuum.", "cluster": {"centre": "Ge2", "centre's_charge": 0.92, "centre's_neighbours": [{"atoms": "Ge2–Ge5", "group": "GeH₃, which leaves", "length_ang": 2.448, "bond_order": 0.93, "charge": 0.25}, {"atoms": "Ge2–O1", "group": "OH", "length_ang": 1.833, "bond_order": 0.74, "charge": -0.89, "hydrogen_bonds_accepted": 0, "angle_from_the_leaving_atom": 109}, {"atoms": "Ge2–O3", "group": "OH", "length_ang": 1.833, "bond_order": 0.74, "charge": -0.89, "hydrogen_bonds_accepted": 0, "angle_from_the_leaving_atom": 109}, {"atoms": "Ge2–Ge4", "group": "GeH₃", "length_ang": 2.439, "bond_order": 0.95, "charge": 0.28, "angle_from_the_leaving_atom": 123}], "highest_filled_eV": -9.224, "lowest_empty_eV": 0.907}, "etchant_with_its_waters": {"molecules": "4 H₂O", "highest_filled_eV": -11.552}}, "mechanism": "associative: the centre takes a new group, and the bond breaks afterwards", "lowest_path_found": [{"point": "the reactants' complex", "molecules": "Ge₃H₈O₂ + 4 H₂O", "free_energy_at_25_C_kJ_per_mol": {"ωB97M-V": 8.9, "PBE0-D3(BJ)": 4.1, "r²SCAN-D4": 3.0, "LC-ωPBE-D3(BJ)": 8.0, "ωB97M-V in C-PCM": 6.4}, "energy_without_thermal_terms_by_ωB97M-V_kJ_per_mol": -41.5, "centre": "Ge2", "centre's_charge": 0.89, "centre's_neighbours": [{"atoms": "Ge2–Ge5", "group": "GeH₃, which leaves", "length_ang": 2.443, "bond_order": 0.94, "charge": 0.27}, {"atoms": "Ge2–O1", "group": "OH", "length_ang": 1.832, "bond_order": 0.74, "charge": -0.86, "hydrogen_bonds_accepted": 1, "angle_from_the_leaving_atom": 109}, {"atoms": "Ge2–O3", "group": "OH", "length_ang": 1.833, "bond_order": 0.74, "charge": -0.86, "hydrogen_bonds_accepted": 1, "angle_from_the_leaving_atom": 104}, {"atoms": "Ge2–Ge4", "group": "GeH₃", "length_ang": 2.443, "bond_order": 0.94, "charge": 0.27, "angle_from_the_leaving_atom": 123}]}, {"point": "saddle 1", "what": "Between the two ends of its descents, Ge2–O9 forms and H24 moves from O9 to O7.", "unstable_mode_per_cm": "494i", "that_mode_mostly_changes": ["O9–H24", "O7–H24"], "free_energy_at_25_C_kJ_per_mol": {"ωB97M-V": 100.5, "PBE0-D3(BJ)": 94.5, "r²SCAN-D4": 82.0, "LC-ωPBE-D3(BJ)": 102.3, "ωB97M-V in C-PCM": 98.9}, "energy_without_thermal_terms_by_ωB97M-V_kJ_per_mol": 47.8, "note": "By ωB97M-V, with the thermal terms, it lies under a neighbouring minimum, and so is no barrier from that side.", "centre": "Ge2", "centre's_charge": 0.91, "centre's_neighbours": [{"atoms": "Ge2–Ge5", "group": "GeH₃, which leaves", "length_ang": 2.441, "bond_order": 0.94, "charge": 0.25}, {"atoms": "Ge2–O1", "group": "OH", "length_ang": 1.978, "bond_order": 0.52, "charge": -0.9, "hydrogen_bonds_accepted": 1, "angle_from_the_leaving_atom": 99}, {"atoms": "Ge2–O3", "group": "OH", "length_ang": 1.995, "bond_order": 0.51, "charge": -0.9, "hydrogen_bonds_accepted": 1, "angle_from_the_leaving_atom": 98}, {"atoms": "Ge2–Ge4", "group": "GeH₃", "length_ang": 2.457, "bond_order": 0.92, "charge": 0.24, "angle_from_the_leaving_atom": 124}, {"atoms": "Ge2–O9", "group": "OH", "length_ang": 1.947, "bond_order": 0.55, "charge": -0.76, "hydrogen_bonds_accepted": 1, "angle_from_the_leaving_atom": 108}], "other_changing_bonds": [{"atoms": "O7–H24", "length_ang": 1.164, "bond_order": 0.46}, {"atoms": "O9–H24", "length_ang": 1.261, "bond_order": 0.38}]}, {"point": "intermediate 1", "what": "an adduct", "molecules": "Ge₃H₉O₃⁻ + H₃O⁺ + 2 H₂O", "free_energy_at_25_C_kJ_per_mol": {"ωB97M-V": 106.9, "PBE0-D3(BJ)": 100.1, "r²SCAN-D4": 87.3, "LC-ωPBE-D3(BJ)": 108.4, "ωB97M-V in C-PCM": 106.5}, "energy_without_thermal_terms_by_ωB97M-V_kJ_per_mol": 46.4, "centre": "Ge2", "centre's_charge": 0.93, "centre's_neighbours": [{"atoms": "Ge2–Ge5", "group": "GeH₃, which leaves", "length_ang": 2.442, "bond_order": 0.93, "charge": 0.24}, {"atoms": "Ge2–O1", "group": "OH", "length_ang": 1.976, "bond_order": 0.52, "charge": -0.89, "hydrogen_bonds_accepted": 1, "angle_from_the_leaving_atom": 100}, {"atoms": "Ge2–O3", "group": "OH", "length_ang": 2.03, "bond_order": 0.45, "charge": -0.92, "hydrogen_bonds_accepted": 1, "angle_from_the_leaving_atom": 96}, {"atoms": "Ge2–Ge4", "group": "GeH₃", "length_ang": 2.46, "bond_order": 0.91, "charge": 0.22, "angle_from_the_leaving_atom": 121}, {"atoms": "Ge2–O9", "group": "OH", "length_ang": 1.902, "bond_order": 0.61, "charge": -0.8, "hydrogen_bonds_accepted": 1, "angle_from_the_leaving_atom": 110}]}, {"point": "saddle 2", "what": "Between the two ends of its descents, Ge2–Ge5 breaks.", "unstable_mode_per_cm": "78i", "that_mode_mostly_changes": ["Ge2–Ge5"], "free_energy_at_25_C_kJ_per_mol": {"ωB97M-V": 135.7, "PBE0-D3(BJ)": 129.7, "r²SCAN-D4": 122.1, "LC-ωPBE-D3(BJ)": 149.9, "ωB97M-V in C-PCM": 136.3}, "energy_without_thermal_terms_by_ωB97M-V_kJ_per_mol": 85.1, "centre": "Ge2", "centre's_charge": 1.28, "centre's_neighbours": [{"atoms": "Ge2–Ge5", "group": "GeH₃, which leaves", "length_ang": 3.338, "bond_order": 0.18, "charge": -0.37}, {"atoms": "Ge2–O1", "group": "OH", "length_ang": 1.833, "bond_order": 0.69, "charge": -0.84, "hydrogen_bonds_accepted": 1, "angle_from_the_leaving_atom": 169}, {"atoms": "Ge2–O3", "group": "OH", "length_ang": 1.826, "bond_order": 0.71, "charge": -0.83, "hydrogen_bonds_accepted": 1, "angle_from_the_leaving_atom": 78}, {"atoms": "Ge2–Ge4", "group": "GeH₃", "length_ang": 2.435, "bond_order": 0.91, "charge": 0.3, "angle_from_the_leaving_atom": 81}, {"atoms": "Ge2–O9", "group": "OH", "length_ang": 1.831, "bond_order": 0.69, "charge": -0.81, "hydrogen_bonds_accepted": 1, "angle_from_the_leaving_atom": 78}]}, {"point": "intermediate 2", "what": "an intermediate with the bond broken and a new group on the centre", "molecules": "Ge₂H₆O₃ + GeH₃⁻ + H₃O⁺ + 2 H₂O", "free_energy_at_25_C_kJ_per_mol": {"ωB97M-V": 129.9, "PBE0-D3(BJ)": 123.8, "r²SCAN-D4": 115.0, "LC-ωPBE-D3(BJ)": 144.7, "ωB97M-V in C-PCM": 140.0}, "energy_without_thermal_terms_by_ωB97M-V_kJ_per_mol": 82.8, "centre": "Ge2", "centre's_charge": 1.34, "centre's_neighbours": [{"atoms": "Ge2–Ge5", "group": "GeH₃, which leaves", "length_ang": 4.181, "bond_order": 0, "charge": -0.39}, {"atoms": "Ge2–O1", "group": "OH", "length_ang": 1.812, "bond_order": 0.73, "charge": -0.83, "hydrogen_bonds_accepted": 1, "angle_from_the_leaving_atom": 148}, {"atoms": "Ge2–O3", "group": "OH", "length_ang": 1.811, "bond_order": 0.73, "charge": -0.84, "hydrogen_bonds_accepted": 1, "angle_from_the_leaving_atom": 77}, {"atoms": "Ge2–Ge4", "group": "GeH₃", "length_ang": 2.44, "bond_order": 0.91, "charge": 0.3, "angle_from_the_leaving_atom": 92}, {"atoms": "Ge2–O9", "group": "OH", "length_ang": 1.816, "bond_order": 0.72, "charge": -0.83, "hydrogen_bonds_accepted": 1, "angle_from_the_leaving_atom": 50}], "imaginary_modes_counted_as_real_per_cm": ["23i"]}, {"point": "saddle 3", "what": "Between the two ends of its descents, H10 moves from O1 to Ge5 and H22 moves from O8 to O1.", "unstable_mode_per_cm": "185i", "that_mode_mostly_changes": ["O8–H22", "O1–H22"], "free_energy_at_25_C_kJ_per_mol": {"ωB97M-V": 129.6, "PBE0-D3(BJ)": 123.1, "r²SCAN-D4": 114.0, "LC-ωPBE-D3(BJ)": 140.7, "ωB97M-V in C-PCM": 134.3}, "energy_without_thermal_terms_by_ωB97M-V_kJ_per_mol": 95.6, "note": "By ωB97M-V, with the thermal terms, it lies under a neighbouring minimum, and so is no barrier from that side.", "centre": "Ge2", "centre's_charge": 1.34, "centre's_neighbours": [{"atoms": "Ge2–Ge5", "group": "GeH₃, which leaves", "length_ang": 4.191, "bond_order": 0, "charge": -0.33}, {"atoms": "Ge2–O1", "group": "OH₂", "length_ang": 1.849, "bond_order": 0.64, "charge": -0.72, "hydrogen_bonds_accepted": 0, "angle_from_the_leaving_atom": 45}, {"atoms": "Ge2–O3", "group": "OH", "length_ang": 1.799, "bond_order": 0.76, "charge": -0.83, "hydrogen_bonds_accepted": 1, "angle_from_the_leaving_atom": 140}, {"atoms": "Ge2–Ge4", "group": "GeH₃", "length_ang": 2.442, "bond_order": 0.91, "charge": 0.32, "angle_from_the_leaving_atom": 75}, {"atoms": "Ge2–O7", "group": "OH", "length_ang": 1.81, "bond_order": 0.74, "charge": -0.83, "hydrogen_bonds_accepted": 1, "angle_from_the_leaving_atom": 100}], "other_changing_bonds": [{"atoms": "O1–H10", "length_ang": 1.06, "bond_order": 0.6}, {"atoms": "O1–H22", "length_ang": 1.113, "bond_order": 0.53}, {"atoms": "Ge5–H10", "length_ang": 2.124, "bond_order": 0.27}, {"atoms": "O8–H22", "length_ang": 1.339, "bond_order": 0.31}], "other_imaginary_modes_counted_as_real_per_cm": ["35i"]}, {"point": "the products' complex", "molecules": "Ge₂H₆O₃ + GeH₄ + 3 H₂O", "free_energy_at_25_C_kJ_per_mol": {"ωB97M-V": 3.4, "PBE0-D3(BJ)": 12.4, "r²SCAN-D4": 4.0, "LC-ωPBE-D3(BJ)": 5.5, "ωB97M-V in C-PCM": 11.1}, "energy_without_thermal_terms_by_ωB97M-V_kJ_per_mol": -35.4, "centre": "Ge2", "centre's_charge": 1.34, "centre's_neighbours": [{"atoms": "Ge2–Ge5", "group": "GeH₄, which leaves", "length_ang": 4.208, "bond_order": 0, "charge": 0.4}, {"atoms": "Ge2–O1", "group": "OH", "length_ang": 1.78, "bond_order": 0.83, "charge": -0.89, "hydrogen_bonds_accepted": 0}, {"atoms": "Ge2–O3", "group": "OH", "length_ang": 1.821, "bond_order": 0.7, "charge": -0.84, "hydrogen_bonds_accepted": 1}, {"atoms": "Ge2–Ge4", "group": "GeH₃", "length_ang": 2.438, "bond_order": 0.92, "charge": 0.29}, {"atoms": "Ge2–O7", "group": "OH", "length_ang": 1.821, "bond_order": 0.7, "charge": -0.84, "hydrogen_bonds_accepted": 1}], "imaginary_modes_counted_as_real_per_cm": ["21i"]}], "barrier": {"at_25_C_kJ_per_mol": {"ωB97M-V": 135.7, "PBE0-D3(BJ)": 129.7, "r²SCAN-D4": 122.1, "LC-ωPBE-D3(BJ)": 149.9, "ωB97M-V in C-PCM": 140.0}, "range_over_the_methods_kJ_per_mol": 27.8, "that_range_as_percent_of_ωB97M-V's_barrier": 20, "by_ωB97M-V_it_runs": "from the separate reactants to saddle 2", "its_parts_by_ωB97M-V_kJ_per_mol": {"energy_in_a_vacuum": 93.7, "the_continuum": -8.6, "zero_point_energy": 3.1, "thermal_enthalpy": -3.3, "minus_T_times_entropy": 50.8}, "the_same_rise_by_the_structures'_B3LYP-D4_kJ_per_mol": 141.3}, "rates": [{"celsius": 25, "barrier_by_ωB97M-V_kJ_per_mol": 135.7, "log10_of_the_rate_per_second_in_pure_water": {"ωB97M-V": -11.0, "PBE0-D3(BJ)": -9.9, "r²SCAN-D4": -8.6, "LC-ωPBE-D3(BJ)": -13.5, "ωB97M-V in C-PCM": -11.7}}, {"celsius": 80, "barrier_by_ωB97M-V_kJ_per_mol": 145.6, "log10_of_the_rate_per_second_in_pure_water": {"ωB97M-V": -8.7, "PBE0-D3(BJ)": -7.8, "r²SCAN-D4": -6.7, "LC-ωPBE-D3(BJ)": -10.8, "ωB97M-V in C-PCM": -9.2}}, {"celsius": 160, "barrier_by_ωB97M-V_kJ_per_mol": 160.4, "log10_of_the_rate_per_second_in_pure_water": {"ωB97M-V": -6.4, "PBE0-D3(BJ)": -5.7, "r²SCAN-D4": -4.7, "LC-ωPBE-D3(BJ)": -8.1, "ωB97M-V in C-PCM": -6.7}}], "another_path": {"mechanism": "direct: no adduct of the new group was found to lie on the path", "points": ["the reactants' complex", {"point": "saddle 4", "what": "Between the two ends of its descents, Ge2–O9 forms, Ge2–Ge5 breaks and H24 moves from O9 to O7.", "unstable_mode_per_cm": "49i", "that_mode_mostly_changes": ["Ge2–Ge5"], "free_energy_at_25_C_kJ_per_mol": {"ωB97M-V": 137.7, "PBE0-D3(BJ)": 132.2, "r²SCAN-D4": 125.0, "LC-ωPBE-D3(BJ)": 152.4, "ωB97M-V in C-PCM": 138.1}, "energy_without_thermal_terms_by_ωB97M-V_kJ_per_mol": 83.8, "centre": "Ge2", "centre's_charge": 1.29, "centre's_neighbours": [{"atoms": "Ge2–Ge5", "group": "GeH₃, which leaves", "length_ang": 3.383, "bond_order": 0.15, "charge": -0.38}, {"atoms": "Ge2–O1", "group": "OH", "length_ang": 1.816, "bond_order": 0.72, "charge": -0.83, "hydrogen_bonds_accepted": 1, "angle_from_the_leaving_atom": 78}, {"atoms": "Ge2–O3", "group": "OH", "length_ang": 1.822, "bond_order": 0.71, "charge": -0.83, "hydrogen_bonds_accepted": 1, "angle_from_the_leaving_atom": 77}, {"atoms": "Ge2–Ge4", "group": "GeH₃", "length_ang": 2.436, "bond_order": 0.91, "charge": 0.3, "angle_from_the_leaving_atom": 81}, {"atoms": "Ge2–O9", "group": "OH", "length_ang": 1.841, "bond_order": 0.68, "charge": -0.81, "hydrogen_bonds_accepted": 1, "angle_from_the_leaving_atom": 168}], "other_changing_bonds": [{"atoms": "O7–H24", "length_ang": 1.028, "bond_order": 0.65}, {"atoms": "O9–H24", "length_ang": 1.541, "bond_order": 0.18}]}, "intermediate 2", "saddle 3", "the products' complex"], "barrier_at_25_C_kJ_per_mol": {"ωB97M-V": 137.7, "PBE0-D3(BJ)": 132.2, "r²SCAN-D4": 125.0, "LC-ωPBE-D3(BJ)": 152.4, "ωB97M-V in C-PCM": 140.0}}, "net_reaction": {"about": "That bond's reaction with the neutral reagent, between separate molecules in the continuum with no explicit water, each at 1 mol/L but for water, which is pure. Against eight measured equilibria, ωB97M-V's net reactions are 28 kJ/mol (109%) too favourable for the four in which HF replaces a borate's OH, and 6 (47%) off on average for the rest.", "smiles": "O + [OH][Ge]([OH])([GeH3])[GeH3] >> [GeH4] + [OH][Ge]([OH])([OH])[GeH3]", "free_energy_at_25_C_kJ_per_mol": {"ωB97M-V": -26.6, "PBE0-D3(BJ)": -15.2, "r²SCAN-D4": -27.3, "LC-ωPBE-D3(BJ)": -22.6, "CCSD(T)": -22.3, "ωB97M-V in C-PCM": -28.3}, "energy_without_thermal_terms_by_ωB97M-V_kJ_per_mol": -6.7}, "other_saddles_or_held_points": {"about": "These are the structures' own B3LYP-D4 energies, with no thermal terms, above the reactants' complex. None is on the paths above.", "list": [{"between": ["the products' complex", "an intermediate with the bond broken and a new group on the centre"], "is_a_saddle": true, "energy_kJ_per_mol": 146.0, "changing_bonds_ang": ["Ge–H 2.19", "O–H 1.25", "O–H 1.17", "O–H 1.04"]}, {"between": ["the reactants' complex", "an intermediate with the bond broken and a new group on the centre"], "is_a_saddle": true, "energy_kJ_per_mol": 153.3, "changing_bonds_ang": ["Ge–Ge 3.28"]}]}, "starts_in_the_search": 9341, "series": ["Ge–GeH₃, with OH or GeH₃ on the centre, in which what changes is the number of GeH₃ groups on the centre", "Ge(GeH₃)–GeH₃, with H or OH on the centre, in which what changes is the number of OH groups on the centre", "Ge(GeH₃)–GeH₃, with OH or F on the centre, in which what changes is the number of F groups on the centre", "M(OH)₂ with two M′H₃ groups, one of which leaves, in which what changes is the elements M and M′", "Ge(GeH₃)(OH)₂–GeH₃ with each etchant"], "structures_ang": {"the separate cluster": ["O -1.349 -1.132 1.211", "Ge -0.415 0.057 0.174", "O -1.645 1.314 -0.341", "Ge 1.050 1.229 1.732", "Ge 0.430 -1.097 -1.813", "H -1.805 -1.797 0.670", "H -2.152 1.022 -1.116", "H 0.211 1.858 2.860", "H 2.054 0.228 2.332", "H 1.812 2.332 0.977", "H 1.154 -0.086 -2.721", "H 1.410 -2.206 -1.389", "H -0.755 -1.722 -2.577"], "the reactants' complex": ["O 1.233 0.109 -0.764", "Ge 0.052 -1.043 0.031", "O -1.240 0.030 0.764", "Ge -0.899 -2.320 -1.822", "Ge 1.121 -2.111 1.950", "O -0.090 1.842 2.423", "O 2.369 1.604 1.244", "O -0.088 1.692 -2.529", "O -2.513 1.282 -1.326", "H 1.714 0.640 -0.079", "H -1.769 0.472 0.052", "H -2.157 -3.059 -1.330", "H -1.275 -1.367 -2.970", "H 0.132 -3.348 -2.322", "H 1.382 -1.062 3.046", "H 2.456 -2.732 1.501", "H 0.204 -3.217 2.504", "H -0.490 2.711 2.267", "H -0.577 1.219 1.821", "H 1.520 1.734 1.739", "H 2.915 1.052 1.825", "H 0.221 2.605 -2.432", "H 0.459 1.161 -1.892", "H -3.000 0.643 -1.868", "H -1.681 1.465 -1.832"], "saddle 1": ["O 0.710 0.672 -1.798", "Ge -0.745 0.067 -0.604", "O -1.739 -0.673 0.960", "Ge -0.384 2.088 0.747", "Ge -2.514 -0.171 -2.269", "O 0.163 -0.934 2.849", "O 2.055 -1.249 1.033", "O 2.881 0.889 -0.257", "O 0.275 -1.591 -0.570", "H 0.878 0.028 -2.504", "H -2.190 -1.511 0.770", "H 0.054 3.274 -0.139", "H 0.695 1.883 1.829", "H -1.694 2.486 1.461", "H -1.916 -0.462 -3.662", "H -3.336 1.132 -2.359", "H -3.472 -1.321 -1.890", "H 0.148 -0.108 3.354", "H -0.589 -0.851 2.191", "H 2.466 -0.397 0.681", "H 1.478 -1.029 1.828", "H 2.120 0.837 -0.912", "H 3.684 0.720 -0.772", "H 1.239 -1.473 0.234", "H -0.269 -2.306 -0.201"], "intermediate 1": ["O 0.730 0.669 -1.886", "Ge -0.682 0.002 -0.675", "O -1.608 -0.926 0.874", "Ge -0.372 2.023 0.692", "Ge -2.546 -0.193 -2.241", "O 0.312 -0.917 2.731", "O 2.171 -1.186 0.952", "O 2.912 0.890 -0.376", "O 0.327 -1.610 -0.668", "H 0.913 0.038 -2.599", "H -2.359 -0.391 1.173", "H -0.100 3.267 -0.184", "H 0.795 1.894 1.693", "H -1.657 2.290 1.509", "H -2.749 -1.670 -2.643", "H -2.314 0.630 -3.527", "H -3.849 0.302 -1.577", "H 0.233 -1.714 3.276", "H -0.466 -0.946 2.090", "H 2.531 -0.302 0.579", "H 1.561 -1.009 1.754", "H 2.118 0.861 -0.997", "H 2.858 1.749 0.070", "H 1.455 -1.460 0.220", "H -0.216 -2.292 -0.239"], "saddle 2": ["O -1.381 1.242 0.938", "Ge 0.023 0.914 -0.193", "O -0.829 -0.241 -1.322", "Ge 0.897 3.011 -1.070", "Ge 2.576 -0.275 -1.985", "O -2.236 -0.373 2.902", "O -0.457 -1.976 2.017", "O -1.469 -2.646 -0.229", "O 0.953 -0.039 1.064", "H -1.984 1.916 0.589", "H -0.255 -0.457 -2.078", "H -0.077 4.150 -0.711", "H 1.022 2.848 -2.590", "H 2.267 3.224 -0.414", "H 3.490 -1.581 -1.891", "H 1.726 -0.778 -3.244", "H 3.612 0.593 -2.830", "H -2.039 0.019 3.767", "H -1.986 0.315 2.228", "H -1.189 -1.419 2.480", "H -0.896 -2.336 1.154", "H -1.306 -1.779 -0.686", "H -2.434 -2.749 -0.201", "H 1.780 -0.323 0.627", "H 0.194 -1.261 1.677"], "intermediate 2": ["O -1.946 1.623 0.706", "Ge -0.389 1.312 -0.168", "O -0.934 0.033 -1.329", "Ge 0.765 3.236 -1.128", "Ge 3.022 -1.074 -0.564", "O -3.035 -0.674 1.726", "O -0.718 -1.768 1.691", "O -0.394 -2.572 -0.717", "O 0.548 0.383 1.079", "H -1.884 2.362 1.333", "H -0.940 0.336 -2.252", "H -0.191 3.896 -2.128", "H 2.025 2.691 -1.811", "H 1.107 4.174 0.037", "H 4.485 -1.669 -0.322", "H 2.387 -2.494 -0.982", "H 3.303 -0.629 -2.075", "H -2.738 0.216 1.409", "H -3.398 -0.530 2.614", "H -1.685 -1.423 1.757", "H -0.584 -1.667 -1.071", "H -0.623 -2.219 0.768", "H 0.573 -2.669 -0.824", "H 1.410 0.038 0.686", "H -0.166 -0.911 1.564"], "saddle 3": ["O 0.903 0.280 0.196", "Ge -0.108 -1.012 -0.655", "O 0.167 -2.312 0.559", "Ge 0.589 -1.319 -2.976", "Ge 1.501 2.685 -1.798", "O -2.394 1.076 1.814", "O -1.828 -0.538 -0.355", "O 0.209 0.860 2.473", "O 0.449 -1.719 3.243", "H 1.114 1.120 -0.416", "H -0.237 -3.159 0.309", "H -0.029 -2.639 -3.450", "H 2.120 -1.364 -2.953", "H 0.047 -0.109 -3.741", "H 0.307 3.264 -2.676", "H 2.121 4.094 -1.391", "H 2.488 2.407 -3.016", "H -0.770 1.003 2.361", "H -3.019 0.618 2.395", "H -2.275 0.477 1.038", "H -2.254 -0.171 -1.148", "H 0.604 0.586 1.223", "H 0.287 -0.032 2.907", "H -0.304 -2.071 3.741", "H 0.311 -2.025 2.315"], "the products' complex": ["O 2.188 -0.283 1.213", "Ge 1.083 -0.213 -0.180", "O -0.198 -1.435 0.246", "Ge 2.181 -0.598 -2.323", "Ge -1.855 -0.008 -3.187", "O -0.262 2.502 2.442", "O 0.284 1.414 -0.007", "O 0.834 0.193 3.534", "O -1.040 -1.733 2.834", "H -3.199 0.741 -3.157", "H -0.861 -1.536 -0.458", "H 2.457 0.770 -2.961", "H 1.226 -1.431 -3.187", "H 3.487 -1.357 -2.048", "H -1.913 -1.194 -2.208", "H -1.583 -0.535 -4.606", "H -0.723 0.948 -2.775", "H 0.414 1.042 3.264", "H -1.221 2.567 2.559", "H -0.137 2.155 1.525", "H -0.246 1.650 -0.786", "H 1.727 -0.114 2.080", "H 0.127 -0.481 3.403", "H -0.815 -1.642 1.876", "H -1.955 -1.423 2.908"], "saddle 4": ["O -1.211 -0.864 0.494", "Ge -0.222 0.648 0.672", "O 1.304 0.511 -0.313", "Ge -0.083 1.818 2.804", "Ge 1.611 -1.610 2.400", "O -2.052 -1.714 -1.932", "O -1.288 0.540 -2.862", "O 1.248 0.264 -3.000", "O -1.233 1.604 -0.534", "H -0.795 -1.532 1.074", "H 1.988 0.017 0.175", "H 1.395 1.827 3.214", "H -0.941 1.029 3.801", "H -0.618 3.250 2.618", "H 1.910 -3.174 2.283", "H 2.281 -1.421 3.834", "H 2.914 -1.161 1.574", "H -3.013 -1.850 -1.911", "H -1.792 -1.489 -1.000", "H -0.282 0.401 -3.036", "H -1.655 -0.386 -2.601", "H 1.535 -0.624 -3.266", "H 1.369 0.301 -2.014", "H -1.309 1.057 -1.973", "H -1.060 2.558 -0.499"]}, "run_times": ["search by a learned potential (OrbMol-v2) plus a model of solvation (25 atoms): 739 s on 32 vCPUs (AMD EPYC).", "convergence of saddles, with the descents to their ends, by B3LYP-D4 in C-PCM water, in PySCF, 6 runs (25 atoms): 498 to 1,181 s each on 8 vCPUs (AMD EPYC, Intel Xeon).", "relaxation of the lowest candidates by B3LYP-D4 in C-PCM water, in PySCF, 4 runs (25 atoms): 477 to 1,338 s each on 8 vCPUs (AMD EPYC).", "vibrations by B3LYP-D4 in C-PCM water, in PySCF, 9 runs (13 to 25 atoms): 180 to 1,252 s each on 16 vCPUs (AMD EPYC, Intel Xeon).", "search by a learned potential (OrbMol-v2) plus a model of solvation, 3 runs (11 to 13 atoms): 85 to 287 s each on 16 vCPUs (AMD EPYC, Intel Xeon).", "relaxation of the lowest candidates by B3LYP-D4 in C-PCM water, in PySCF, 5 runs (3 to 13 atoms): 17 to 264 s each on 4 vCPUs (AMD EPYC).", "vibrations by B3LYP-D4 in C-PCM water, in PySCF, 4 runs (3 to 12 atoms): 7 to 235 s each on 4 vCPUs (AMD EPYC, Intel Xeon).", "search by a learned potential (OrbMol-v2) plus a model of solvation, 2 runs (3 to 5 atoms): 10 to 15 s each on 4 vCPUs (AMD EPYC).", "def2-TZVPD single points in PySCF, in four functionals in SMD water, and in ωB97M-V also in C-PCM and a vacuum, 13 runs (3 to 25 atoms): 18 to 1,093 s each on 4 vCPUs (AMD EPYC)."]}